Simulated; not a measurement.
{"formula": "PdCuAu2", "space_group": "P4/mmm", "property": "optical response and colour of a metal", "method": {"name": "r²SCAN", "program": "dft", "known_error": "In our tests on 21 metals, its reflectance near 633 nm missed the measured one by 4 percentage points in the median, but by 19 to 28 in copper, TiN and AuAl₂, and in an earlier test by 38 in VN."}, "notes": ["The spectrum is that of independent particles, without local fields or spin–orbit coupling. The free electrons' damping isn't calculated, but taken as 0.1 eV. The transitions between bands are smeared by 0.1 eV, and their lifetimes, which would smooth peaks and dips, are left out.", "A reflectance is a flat surface's at normal incidence, and the colour is that of its mirror reflection in daylight. They and ε are means over polarisations. The film is free-standing and has that mean ε, and the sunlight is AM1.5G. The sphere is far smaller than the wavelength, and a value for a range is a mean over photon energy.", "r²SCAN puts the filled d bands of Cu and Au too high, so any transitions from them begin too low, in a true metal by some tenths of an eV.", "The lowest plasmon is taken as the first energy at which ε₁ rises through zero with an ε₂ under 2, or under 5 if that zero is sharp."], "caution": "The crystal's structure or ground state is in some doubt; see the notes after the results.", "values": {"unscreened_plasma_energy_of_free_electrons_eV": 7.01, "least_unscreened_plasma_energy_over_polarisations_eV": 6.57, "polarisation_of_plasmon_and_onset": "none, as they are those of the mean ε", "lowest_plasmon_eV": null, "interband_onset_eV": null, "reflectance_percent": {"450 nm": 51, "550 nm": 58, "633 nm": 62, "650 nm": 62}, "permittivity_at_633_nm": {"ε1": -7.8, "ε2": 16}, "interband_ε2": {"0.5 eV": 21, "0.75 eV": 14, "1 eV": 12, "1.25 eV": 17, "1.5 eV": 19, "2 eV": 15, "3 eV": 11, "5 eV": 4.9}, "plasmonic_quality_−ε1/ε2_at_633_nm": 0.48, "colour_CIELAB": {"L*": 80, "a*": 2, "b*": 6, "C*": 6}, "sunlight_absorbed_by_an_opaque_piece_percent": 34, "daylight_through_a_10_nm_film_percent": 30, "width_of_hyperbolic_range_eV": 0.0, "absorption_of_a_small_sphere_in_water_um2_per_um3": {"400 to 700 nm": 20, "700 to 1350 nm": 5.7}, "mean_interband_ε2_from_800_to_2500_nm": 16}, "structure": {"cell": {"a": 3.959, "c": 3.941}, "sites": [["Pd", "1a", 0, 0, 0], ["Cu", "1c", 0.5, 0.5, 0], ["Au", "2e", 0, 0.5, 0.5]], "relaxed_in": "r²SCAN", "starting_structure": "a calculated one from the Alexandria database"}, "ground_state": {"method": "r²SCAN", "program": "dft", "energy_above_hull_meV_per_atom": 14, "magnetic_order": "none"}, "notes_on_the_results": {"notes": ["The free electrons' plasma energy is 7.01 eV (7.2 across c and 6.6 along c). The mean ε₁ first rises through zero at 5.87 eV, but with an ε₂ of 4.4 that is too damped to count as a plasmon. With such a loss a zero counts only if its width is under a fifth of its energy, and this one's width is more than that energy. The mean ε has no plasmon up to 24 eV.", "Up to 8 eV, the mean ε₂ of the transitions between bands has a local peak of 19 at 1.5 eV. It is already over 1 at 0.3 eV, the lowest energy that is looked at, so no onset is given.", "At 633 nm, depending on the polarisation, it reflects 63% across c and 60% along c, a contrast of 3 points.", "The absorption of a small sphere of it in water has no strong, clear peak between 0.5 and 5 eV, but rises to 87 μm² per μm³ by 5 eV. The sphere's plasmon needs ε₁ near −3.5 and a small ε₂.", "From 5.30 eV to 6.41 eV, ε₁ is negative for one polarisation and positive for another. But to count as hyperbolic it has to be larger in size than ε₂ in both, and no such range is 0.05 eV wide. Within that stretch it comes nearest at 5.73 eV, where ε is −0.29 + 4.5i across c and 0.27 + 4.3i along c.", "The remaining notes are on the crystal's structure and ground state.", "Learned potentials relaxed some other structures of this formula and put them higher, and DFT didn't calculate them, so one may still be lower."]}, "run_times": {"this_property": ["r²SCAN single point with independent-particle optics (4 atoms, 972 k-points, 63 bands, k·p interpolation between the k-points): 45 s on 4 vCPUs (AMD EPYC)."]}}